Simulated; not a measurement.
{"formula": "C11H11N9O3", "space_group": "P-1", "property": "band gap", "method": {"name": "HSE06, without phonons or spin–orbit coupling, but for the values that name the coupling", "program": "dft", "known_error": ""}, "notes": ["Coordinates of k are in the reciprocal axes of the conventional cell."], "values": {"band_gap_eV": 3.43, "gap_type": "indirect, but nearly direct", "valence_top_at": "zone-boundary point k = (0.5, 0, 0)", "conduction_bottom_at": "Γ", "least_direct_gap_eV": 3.46, "least_direct_gap_at": "zone-boundary point k = (0.5, 0, 0)", "band_gap_with_spin_orbit_eV": 3.43}, "structure": {"cell": {"a": 8.204, "b": 9.12, "c": 10.296, "alpha": 68.02, "beta": 91.91, "gamma": 63.16}, "sites": [["C", "2i", 0.0154, 0.2437, 0.4004], ["C", "2i", 0.0137, 0.49, 0.2569], ["C", "2i", 0.0271, 0.3185, 0.8023], ["C", "2i", 0.1162, 0.3576, 0.2108], ["C", "2i", 0.1882, 0.0444, 0.2827], ["C", "2i", 0.2895, 0.6889, 0.8638], ["C", "2i", 0.3478, 0.9119, 0.128], ["C", "2i", 0.3812, 0.5297, 0.8451], ["C", "2i", 0.388, 0.8306, 0.677], ["C", "2i", 0.4059, 0.3414, 0.4503], ["C", "2i", 0.4807, 0.6703, 0.6604], ["H", "2i", 0.0099, 0.8516, 0.5148], ["H", "2i", 0.1754, 0.0847, 0.7759], ["H", "2i", 0.2003, 0.2666, 0.6643], ["H", "2i", 0.2139, 0.6938, 0.9483], ["H", "2i", 0.2231, 0.527, 0.5135], ["H", "2i", 0.239, 0.8791, 0.1101], ["H", "2i", 0.3203, 0.6114, 0.3735], ["H", "2i", 0.3767, 0.4084, 0.9133], ["H", "2i", 0.3937, 0.9516, 0.6089], ["H", "2i", 0.392, 0.9564, 0.0292], ["H", "2i", 0.4668, 0.7929, 0.2145], ["O", "2i", 0.0449, 0.7384, 0.1019], ["O", "2i", 0.1774, 0.9108, 0.3553], ["O", "2i", 0.4, 0.206, 0.5352], ["N", "2i", 0.0458, 0.5848, 0.6268], ["N", "2i", 0.1139, 0.2019, 0.304], ["N", "2i", 0.1452, 0.2164, 0.7447], ["N", "2i", 0.2071, 0.3553, 0.1037], ["N", "2i", 0.2707, 0.0625, 0.1683], ["N", "2i", 0.283, 0.2122, 0.0836], ["N", "2i", 0.2924, 0.8395, 0.7791], ["N", "2i", 0.3124, 0.5058, 0.4473], ["N", "2i", 0.4766, 0.5203, 0.7441]], "relaxed_in": "r²SCAN+rVV10", "starting_structure": "a measured one from the Crystallography Open Database"}, "ground_state": {"method": "r²SCAN+rVV10", "program": "dft", "energy_above_hull_meV_per_atom": 229, "band_gap_eV": 2.53, "magnetic_order": "none"}, "notes_on_the_results": {"notes": ["Spin–orbit coupling doesn't change the gap in r²SCAN on this structure, and so is taken not to change HSE06's.", "The remaining notes are on the crystal's structure and ground state.", "Its volume ends 8% smaller than in the measured structure from which it began. The calculation leaves out thermal and zero-point expansion."]}, "run_times": {"this_property": ["HSE06 single point with band energies (68 atoms, 18 k-points, bands at 6 k-points): 42 s on 32 vCPUs (Intel Xeon).", "r²SCAN single point, 2 runs (68 atoms): 19 s (3×3×3 k-mesh) and 39 s (80 k-points) on 16 vCPUs (Intel Xeon).", "r²SCAN single point with band energies, 3 runs (68 atoms, 3×3×3 k-mesh): from 20 s (bands at 15 k-points) to 46 s (bands at 97 k-points) on 16 vCPUs (Intel Xeon), summing to 96 s.", "r²SCAN+SOC single point with band energies (68 atoms, 3×3×3 k-mesh, with a search for the band edges over many further k-points): 63 s on 16 vCPUs (Intel Xeon).", "Together these used 80 vCPU-minutes.", "Of these, the runs added for a study of the band edges with spin–orbit coupling (methods run: r²SCAN, r²SCAN+SOC) used 58 vCPU-minutes.", "A calculation may also rest on runs that weren't added for it."]}}